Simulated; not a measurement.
{"formula": "Rb2TlMg2Br7", "space_group": "I4/mmm", "property": "refractive index and optical absorption", "method": {"name": "r²SCAN with spin–orbit coupling, by independent particles, with the shift that would give HSE06's gap without the coupling, and without excitons, local fields or phonons", "program": "dft", "known_error": "In our tests it missed 15 measured gaps of compounds of Tl, Pb or Bi by 0.4 eV on average, mostly too low, and eight refractive indices were 4% too high."}, "notes": ["Each transition is smeared by 0.1 eV, which limits how well an onset is placed.", "In our tests on five halides of Tl or Pb, HSE06's gap with the coupling was 0.4 to 1.0 eV narrower than the measured one.", "The remaining notes are on the crystal's structure and ground state.", "Without spin–orbit coupling, the gap in r²SCAN+rVV10 of a halide of Tl or Pb is typically about 10% too narrow.", "With spin–orbit coupling a gap in r²SCAN+rVV10 is usually too narrow, so it needn't be nearer the real one than the gap without."], "structure": {"cell": {"a": 5.26, "c": 27.212}, "sites": [["Rb", "4e", 0, 0, 0.1806], ["Tl", "2a", 0, 0, 0], ["Mg", "4e", 0, 0, 0.4012], ["Br", "2b", 0, 0, 0.5], ["Br", "4e", 0, 0, 0.305], ["Br", "8g", 0, 0.5, 0.0935]], "relaxed_in": "r²SCAN+rVV10", "starting_structure": "a calculated one from the Alexandria database"}, "values": {"refractive_index_at_long_wavelengths": 1.84, "electronic_permittivity": 3.37, "refractive_index_at_589_nm": 1.88, "birefringence_at_long_wavelengths": 0.002, "birefringence_at_589_nm": 0.003, "abbe_number": 26, "onset_of_direct_absorption_at_1_per_μm_eV": 4.45, "onset_above_band_gap_eV": 0.06, "onset_of_direct_absorption_at_10_per_μm_eV": 4.85, "direct_absorption_at_589_nm_per_μm": 0, "efficiency_of_an_ideal_solar_cell_0.5_μm_thick_by_direct_absorption_percent": 0.0}, "ground_state": {"method": "r²SCAN+rVV10", "program": "dft", "energy_above_hull_meV_per_atom": 27, "magnetic_order": "none"}, "notes_on_the_results": {"notes": ["Every transition is moved up by 0.39 eV, which without the coupling would make the least direct gap 5.03 eV, as in HSE06. The coupling narrows r²SCAN's least direct gap by 0.60 eV, to 4.04 eV, which the shift makes 4.43 eV. It narrows r²SCAN's band gap by 0.17 eV, and the same change turns the 4.56 eV in HSE06 into 4.38 eV.", "Some polarisation reaches 1 per μm at 4.43 eV, and at 4.73 eV all of them do, a spread of 0.30 eV. By axis, it is first reached at 4.43 eV across c and 4.73 eV along c.", "Up to 11 eV, the mean ε₂, smoothed by 0.1 eV, has peaks of 2.2 at 5.0 eV and 5.1 at 8.9 eV.", "Without the coupling, by the same functional and shift, absorption would reach 1 per μm at 5.03 eV, which is 0.47 eV above its band gap of 4.56 eV; the index at 589 nm would be 1.87; the Abbe number would be 28.4; a film's efficiency would be 0.0%."]}, "run_times": {"this_property": ["r²SCAN single point, 2 runs (12 atoms): 10 s (25 k-points) and 15 s (100 k-points) on 4 vCPUs (Intel Xeon).", "r²SCAN single point with band energies, 2 runs (12 atoms, 25 k-points): 16 s (bands at 30 k-points) and 16 s (bands at 21 k-points) on 4 vCPUs (Intel Xeon).", "HSE06 single point with band energies (12 atoms, 25 k-points, bands at 5 k-points): 17 s on 16 vCPUs (Intel Xeon).", "r²SCAN+SOC single point with band energies (12 atoms, 25 k-points, with a search for the band edges over many further k-points): 14 s on 16 vCPUs (Intel Xeon).", "r²SCAN+SOC single point with independent-particle optics (12 atoms, 64 k-points, 4,096-point k-mesh for the optics, 232 bands): 12 min on 16 vCPUs (Intel Xeon).", "r²SCAN single point with independent-particle optics (12 atoms, 64 k-points, 4,096-point k-mesh for the optics, 116 bands): 68 s on 16 vCPUs (Intel Xeon).", "r²SCAN single point with independent-particle optics (12 atoms, 49 k-points, 116 bands, k·p interpolation between the k-points): 67 s on 4 vCPUs (Intel Xeon).", "Together these used 3.8 vCPU-hours."]}}